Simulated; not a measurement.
{"series": "Guests put into the same voids of amorphous Ti₃₈B₂₅N₃₇, in which only the guest changes", "guest": "Au", "host": "amorphous Ti₃₈B₂₅N₃₇", "what": "One extra Au atom, put in turn into each cell's roomiest void and the roomiest that lies 4.5 Å or more from that, and the lowest way that was found out of the place in which it comes to rest. That can be the site of a host atom, which it has pushed away. These are single hops, often uphill or with neighbours moving too, and not a path across the film.", "method": "Plane-wave PAW DFT in our DFT code, in neutral cells at the host's own lattice, with a Gaussian smearing of 0.1 eV and no vibrational terms. r²SCAN relaxed the atoms to about 0.025 eV/Å, and ran climbing-image elastic bands to 0.06, at the one k-point (¼, ¼, ¼) and without the program's default test that a top has only one unstable direction. Its energies are single points with a search for lower electronic states, on a shifted 2×2×2 mesh, with a smooth cutoff centred on 510 eV, and are extrapolated to no smearing. PBEsol and RPBE have the same structures, scaled to the host's volume in that functional, with no relaxation or search of their own, so a very low barrier can come out negative. They start from r²SCAN's state, or for a foreign guest from V to Ni afresh, with a moment on it.", "search": "The learned potential PET-MAD-S 1.6 let the guest fall, up to six times, to any lower state that it found within 2 Å or behind a barrier under 0.3 eV. It then pulled it in up to 16 directions until it rested in a well 2 Å or more away, and relaxed up to six of those paths. r²SCAN ran up to four of the lowest. From r²SCAN's start, another learned potential then made bands to up to 32 points around the guest, and r²SCAN ran up to three of the lowest. Where r²SCAN met a lower start, both searches proposed again from there, for up to six rounds in all. r²SCAN's lowest band from the last start that moves the guest 1.8 Å or more is given, with any that ends in a well preferred. In 1 of the voids a like guest's result pointed to a much lower path or site, so its path, or its whole structure with this guest in its place, was tried too, with more rounds from any lower start. ", "definitions": "The solution energy is the cell's with the guest, less the host's and that of an atom of the guest's element. Where the host relaxed to a lower state once the guest was taken out, that state is the reference (host_settled_by_eV). The barrier is the path's top over its start, and the top over the element is the sum of those two. Any settling of the glass along the path counts in its top and end. Where the guest's resting place includes the chief moves of a still lower state, which the same cell reached once a guest was taken out in another run, that one is the reference (host_settled_in_another_run_by_eV). An element's reference is its crystal, relaxed in each functional: face-centred cubic Au. A rate is (kT/h) exp(−barrier/kT), with that prefactor assumed, for a guest that is already at the start. It ignores the hop back, and so is no rate of diffusion. Neighbours lie within 0.45 Å of the sum of the two covalent radii. Charges and volumes are Bader's, and are null where the program warned of unstable basins at or beside the guest, and for Be, whose charges proved erratic. Moments are Hirshfeld's, and in a host that is otherwise no magnet a small one on the cell alone may be an artefact. atoms_near lists those within 3.6 Å of the guest, by their x, y and z from it in Å. band is at the one k-point, and gives each image's distance of the guest from its start in Å, and its energy in eV. Of the other bands, an unfinished one was usually stopped as too high, so its top is no saddle, and one to no well ends under 0.05 eV below its top. band's_warnings are the program's own codes. estimated_change_at_a_relaxed_volume_eV comes from the pressures and the bulk modulus, and isn't included in any value.", "lab_check": "This missed its check. It rests on three loose measurements of Cu's activation energy, with a mark of 25% on average. The last probably includes the energy of solution, and our mean top over the element is 58% under it. We found no value that we could use for amorphous Ta–N, Ta–Si–N, Ti–Si–N, W–N or a carbide. In 32 scored cases in metallic glasses the same barrier was on average 53% off, and too low in all. So these single hops' barriers and rates shouldn't be taken for those of long-range diffusion. No solution energy was checked.", "known_errors": "Sites differ, so in nitrides and carbides a case's mean solution energy has a standard error of about 0.24 eV (34% of its typical size), and its mean barrier one of 0.23 eV (18%). In other hosts those are 0.16 eV (26%) and 0.18 eV (16%). A missed path leaves a barrier too high, and a missed site leaves a solution energy too high and usually its barrier too low. A settling of the glass that no run exposed counts as binding, and leaves a solution energy too low. The later rounds of the search lowered the first round's top by over 0.1 eV in 161 of 791 voids. In 5% of hops the motion across the top is chiefly the host's, so the barrier of the guest's own step may differ. In 15 cases, a search twice as hard from another seed moved 90 solution energies by a mean of 0.24 eV (31% of their mean size): 22 down and 14 up by over 0.1 eV, and at worst by 2.0. It moved 88 barriers by a mean of 0.29 eV (22% of their mean size): 22 down and 24 up by over 0.1 eV, and at worst by 2.5. It moved those 15 cases' mean barriers by a mean of 0.16 eV (12% of their mean size). Going from the one k-point to the mesh moved 1309 barriers of voids and vacancies by a mean of 0.05 eV (5% of their mean size), and a 3×3×3 mesh then moved 16 voids' barriers by a mean of 0.02 eV (1% of their mean size). VASP's r²SCAN, on the same structures, differed from 23 barriers by a mean of 0.005 eV (0.5% of their mean size). The test of a top's order left 13 voids' barriers unchanged, 12 of them in metallic glasses. Three more, in trial cells of nitrides, gave no comparison, as the repeat found a lower start. No larger cell was tried.", "the_host": {"cells": "3 periodic cells with no surface, chosen from four or five for a low energy and no strong Bragg peak, though so small a cell can be partly ordered or demixed. Learned potentials quenched them from the melt (NEP89, under 1 GPa, at about 7 and 8 K/ps; PET-MAD-S 1.6 at about 300 K/ps), with springs to keep hot anions from pairing. The learned PET-MAD-S 1.6 annealed each briefly and kept whichever of 400 or more local disturbances, swaps of unlike atoms among them, lowered it, and r²SCAN relaxed it to about zero stress. Such a glass can still settle further, and a deposited film can be more porous, less pure or crystalline.", "atoms_in_a_cell": {"B": 30, "N": 45, "Ti": 45}, "in_r²SCAN_without_spin": {"density_g_cm3": 4.27, "one_cell's_rough_bulk_modulus_GPa": 180, "states_at_the_Fermi_level_per_eV_and_atom": 0.31, "mean_Bader_charges_e": {"B": 0.27, "N": -1.88, "Ti": 1.7}}}, "over_the_voids": {"solution_energy_eV": {"count": 6, "mean": {"r²SCAN": 1.8, "PBEsol": 1.47, "RPBE": 1.85}, "r²SCAN's_range": [1.14, 2.29], "r²SCAN's_standard_error": 0.17, "methods'_agreement_beyond_0.05_eV": {"on_each_member's_sign": {"agree": 6, "disagree": 0}, "on_each_pair's_order": {"agree": 13, "disagree": 1, "too_close_to_tell": 1}}}, "barrier_eV": {"count": 6, "mean": {"r²SCAN": 1.46, "PBEsol": 1.48, "RPBE": 1.35}, "r²SCAN's_range": [0.41], "r²SCAN's_standard_error": 0.4, "methods'_agreement_beyond_0.05_eV": {"on_each_member's_sign": {"agree": 6, "disagree": 0}, "on_each_pair's_order": {"agree": 14, "disagree": 0, "too_close_to_tell": 1}}}, "top_over_the_element_eV": {"count": 6, "mean": {"r²SCAN": 3.26, "PBEsol": 2.95, "RPBE": 3.19}, "r²SCAN's_range": [2.26], "r²SCAN's_standard_error": 0.42, "methods'_agreement_beyond_0.05_eV": {"on_each_member's_sign": {"agree": 6, "disagree": 0}, "on_each_pair's_order": {"agree": 15, "disagree": 0}}}}, "voids": [{"cell": 1, "solution_energy_eV": {"r²SCAN": 1.94, "PBEsol": 1.52, "RPBE": 2.02}, "barrier_eV": {"r²SCAN": 0.41, "PBEsol": 0.63, "RPBE": 0.24}, "top_over_the_element_eV": {"r²SCAN": 2.35, "PBEsol": 2.14, "RPBE": 2.26}, "end_over_start_eV": {"r²SCAN": 0.07, "PBEsol": 0.44, "RPBE": -0.08}, "log10_of_the_hop's_rate_per_s": {"100 °C": {"r²SCAN": 7.3, "PBEsol": 4.4, "RPBE": 9.6, "spread": 5.2}, "400 °C": {"r²SCAN": 10.1, "PBEsol": 8.5, "RPBE": 11.3, "spread": 2.8}}, "in_r²SCAN": {"start's_distance_from_the_void_Å": 1.6, "at_the_start": {"neighbours": {"B": {"count": 2, "shortest_Å": 2.31, "mean_Å": 2.35}, "N": {"count": 1, "shortest_Å": 2.3, "mean_Å": 2.3}, "Ti": {"count": 5, "shortest_Å": 2.49, "mean_Å": 2.66}}, "charge_e": -0.73, "volume_Å³": 22.7, "moment_μB": 0.0}, "host_atoms_displaced_over_1_Å_at_the_start": {"N": 1}, "rise_in_the_cell's_pressure_on_insertion_GPa": 1.76, "estimated_change_at_a_relaxed_volume_eV": {"solution_energy": -0.07, "barrier": -0.11}, "at_the_top": {"neighbours": {"B": {"count": 3, "shortest_Å": 2.14, "mean_Å": 2.29}, "Ti": {"count": 6, "shortest_Å": 2.46, "mean_Å": 2.9}}, "charge_e": -0.91, "volume_Å³": 21.7, "moment_μB": 0.0}, "moving_most_across_the_top": "N, 3.4 Å from the guest", "at_the_end": {"neighbours": {"B": {"count": 3, "shortest_Å": 2.16, "mean_Å": 2.26}, "N": {"count": 1, "shortest_Å": 2.43, "mean_Å": 2.43}, "Ti": {"count": 7, "shortest_Å": 2.55, "mean_Å": 2.92}}, "charge_e": -0.94, "volume_Å³": 20.9, "moment_μB": 0.0}, "jump_Å": 1.94, "neighbours_left_behind": 4, "other_atoms_that_moved_over_1_Å": ["N 1.4"], "band": [[0.0, 0.0], [0.5, 0.19], [1.1, 0.16], [1.4, 0.17], [1.5, 0.23], [1.6, 0.42], [1.8, 0.09], [1.9, 0.04]], "other_bands'_tops_eV": ["0.91 (unfinished)"], "moved_with_spin": false, "rise_in_the_cell's_pressure_from_start_to_top_GPa": 1.07}}, {"cell": 1, "solution_energy_eV": {"r²SCAN": 1.14, "PBEsol": 0.82, "RPBE": 1.18}, "barrier_eV": {"r²SCAN": 1.12, "PBEsol": 1.15, "RPBE": 1.01}, "top_over_the_element_eV": {"r²SCAN": 2.26, "PBEsol": 1.97, "RPBE": 2.19}, "end_over_start_eV": {"r²SCAN": 0.37, "PBEsol": 0.41, "RPBE": 0.14}, "log10_of_the_hop's_rate_per_s": {"100 °C": {"r²SCAN": -2.3, "PBEsol": -2.7, "RPBE": -0.8, "spread": 1.9}, "400 °C": {"r²SCAN": 4.8, "PBEsol": 4.5, "RPBE": 5.6, "spread": 1.1}}, "in_r²SCAN": {"start's_distance_from_the_void_Å": 0.3, "at_the_start": {"neighbours": {"B": {"count": 2, "shortest_Å": 2.31, "mean_Å": 2.33}, "N": {"count": 1, "shortest_Å": 2.24, "mean_Å": 2.24}, "Ti": {"count": 6, "shortest_Å": 2.58, "mean_Å": 2.85}}, "charge_e": -0.46, "volume_Å³": 21.0, "moment_μB": 0.0}, "host_atoms_displaced_over_1_Å_at_the_start": {}, "rise_in_the_cell's_pressure_on_insertion_GPa": 1.5, "estimated_change_at_a_relaxed_volume_eV": {"solution_energy": -0.05, "barrier": -0.03}, "at_the_top": {"neighbours": {"B": {"count": 2, "shortest_Å": 2.2, "mean_Å": 2.39}, "Ti": {"count": 3, "shortest_Å": 2.51, "mean_Å": 2.92}}, "charge_e": -0.4, "volume_Å³": 23.1, "moment_μB": 0.0, "cell's_moment_μB": 0.7, "atoms_near": "B 1.81 1.16 -0.48; Ti -0.66 2.24 -0.92; N -2.03 -1.32 0.71; N 1.71 -1.84 0.52; B -0.81 0.09 -2.45; B 1.66 -2.23 -0.85; Ti -1.92 -1.86 -1.20; N 0.91 0.11 2.92; B 0.72 -0.34 -2.96; Ti -0.21 1.72 2.83; B 1.21 -1.89 -2.49; B 1.58 2.56 -1.50; N -1.25 1.43 -2.82; Ti 2.01 -1.48 2.34; N -1.19 3.02 1.15; Ti 2.48 1.29 2.05; Ti 0.28 -3.42 0.95; Ti 3.51 -0.69 -0.11"}, "moving_most_across_the_top": "B, 3.1 Å from the guest", "at_the_end": {"neighbours": {"B": {"count": 5, "shortest_Å": 2.1, "mean_Å": 2.28}, "N": {"count": 1, "shortest_Å": 2.45, "mean_Å": 2.45}, "Ti": {"count": 5, "shortest_Å": 2.59, "mean_Å": 2.94}}, "charge_e": -0.57, "volume_Å³": 20.0, "moment_μB": 0.0}, "jump_Å": 2.57, "neighbours_left_behind": 5, "other_atoms_that_moved_over_1_Å": ["B 2.6", "N 1.8", "B 1.2"], "band": [[0.0, 0.0], [0.2, 0.36], [0.5, 0.55], [0.7, 0.48], [0.8, 1.12], [1.2, 0.47], [1.4, 0.5], [1.7, 0.75], [1.9, 0.99], [2.1, 0.82], [2.6, 0.36]], "other_bands'_tops_eV": ["1.25", "2.37 (unfinished)"], "proposed_paths_that_gave_no_band": 1, "moved_with_spin": false, "rise_in_the_cell's_pressure_from_start_to_top_GPa": 0.43}}, {"cell": 2, "barrier_eV": {"PBEsol": 3.2, "RPBE": 3.01}, "end_over_start_eV": {"PBEsol": 2.8, "RPBE": 2.58}, "log10_of_the_hop's_rate_per_s": {"100 °C": {"r²SCAN": -29.8, "PBEsol": -30.3, "RPBE": -27.7, "spread": 2.6}, "400 °C": {"r²SCAN": -10.5, "PBEsol": -10.8, "RPBE": -9.4, "spread": 1.4}}, "in_r²SCAN": {"start's_distance_from_the_void_Å": 0.5, "at_the_start": {"neighbours": {"Ti": {"count": 8, "shortest_Å": 2.56, "mean_Å": 2.92}}, "charge_e": -0.84, "volume_Å³": 22.3, "moment_μB": 0.0, "atoms_near": "Ti -1.03 -2.23 0.69; Ti 0.35 2.16 1.41; Ti 1.37 -1.44 -1.71; B -1.76 -0.25 2.03; N -1.40 0.63 -2.22; N -2.51 -0.59 0.80; N -1.09 1.04 2.30; Ti 2.46 1.11 -0.53; N 0.97 2.55 -0.39; Ti -0.96 2.42 -1.46; N 1.98 0.29 -2.38; N 0.49 -3.05 -0.51; Ti 0.50 -0.32 3.15; N 3.10 -0.86 0.01; Ti 2.01 -2.41 0.79; B -1.32 -0.68 -2.90; Ti -3.02 -0.81 -1.28; N 1.63 1.27 2.68; N -0.08 -1.43 -3.11; Ti -3.25 1.29 0.54"}, "host_atoms_displaced_over_1_Å_at_the_start": {"N": 1}, "rise_in_the_cell's_pressure_on_insertion_GPa": 1.88, "estimated_change_at_a_relaxed_volume_eV": {"solution_energy": -0.08, "barrier": -0.24}, "at_the_top": {"neighbours": {"B": {"count": 1, "shortest_Å": 1.99, "mean_Å": 1.99}, "N": {"count": 1, "shortest_Å": 2.52, "mean_Å": 2.52}, "Ti": {"count": 4, "shortest_Å": 2.43, "mean_Å": 2.6}}, "charge_e": -1.17, "volume_Å³": 25.5, "moment_μB": 0.0}, "moving_most_across_the_top": "the guest", "at_the_end": {"neighbours": {"B": {"count": 2, "shortest_Å": 2.01, "mean_Å": 2.25}, "Ti": {"count": 5, "shortest_Å": 2.5, "mean_Å": 2.69}}, "charge_e": -1.08, "volume_Å³": 23.2, "moment_μB": 0.0}, "jump_Å": 3.05, "neighbours_left_behind": 6, "other_atoms_that_moved_over_1_Å": ["N 2.9", "B 1.4"], "band": [[0.0, 0.0], [0.2, 0.26], [0.4, 0.94], [0.4, 1.14], [0.4, 1.19], [0.5, 0.9], [0.7, 1.2], [1.4, 2.05], [2.1, 3.14], [2.7, 2.92], [3.0, 2.78]], "other_bands'_tops_eV": ["3.57 (unfinished)", "3.57 (unfinished)", "4.10 (unfinished)", "4.12 (unfinished)"], "proposed_paths_that_gave_no_band": 1, "moved_with_spin": false, "rise_in_the_cell's_pressure_from_start_to_top_GPa": 2.0}}, {"cell": 2, "solution_energy_eV": {"r²SCAN": 2.29, "PBEsol": 1.82, "RPBE": 2.23}, "barrier_eV": {"r²SCAN": 0.92, "PBEsol": 0.97, "RPBE": 0.96}, "top_over_the_element_eV": {"r²SCAN": 3.21, "PBEsol": 2.79, "RPBE": 3.19}, "end_over_start_eV": {"r²SCAN": 0.56, "PBEsol": 0.52, "RPBE": 0.66}, "log10_of_the_hop's_rate_per_s": {"100 °C": {"r²SCAN": 0.4, "PBEsol": -0.2, "RPBE": -0.1, "spread": 0.6}, "400 °C": {"r²SCAN": 6.2, "PBEsol": 5.9, "RPBE": 6.0, "spread": 0.3}}, "in_r²SCAN": {"start's_distance_from_the_void_Å": 0.6, "at_the_start": {"neighbours": {"B": {"count": 2, "shortest_Å": 2.08, "mean_Å": 2.34}, "N": {"count": 2, "shortest_Å": 2.14, "mean_Å": 2.24}, "Ti": {"count": 6, "shortest_Å": 2.57, "mean_Å": 2.8}}, "charge_e": -0.28, "volume_Å³": 17.4, "moment_μB": 0.0}, "host_atoms_displaced_over_1_Å_at_the_start": {}, "rise_in_the_cell's_pressure_on_insertion_GPa": 2.3, "estimated_change_at_a_relaxed_volume_eV": {"solution_energy": -0.11, "barrier": 0.0}, "at_the_top": {"neighbours": {"B": {"count": 2, "shortest_Å": 2.1, "mean_Å": 2.29}, "N": {"count": 2, "shortest_Å": 2.12, "mean_Å": 2.29}, "Ti": {"count": 5, "shortest_Å": 2.6, "mean_Å": 2.71}}, "charge_e": -0.31, "volume_Å³": 17.9, "moment_μB": 0.0}, "moving_most_across_the_top": "Ti, 2.6 Å from the guest", "at_the_end": {"neighbours": {"B": {"count": 2, "shortest_Å": 2.19, "mean_Å": 2.2}, "N": {"count": 1, "shortest_Å": 2.18, "mean_Å": 2.18}, "Ti": {"count": 6, "shortest_Å": 2.51, "mean_Å": 2.8}}, "charge_e": -0.72, "volume_Å³": 20.1, "moment_μB": 0.0}, "jump_Å": 2.56, "neighbours_left_behind": 6, "other_atoms_that_moved_over_1_Å": ["Ti 2.0"], "band": [[0.0, 0.0], [0.1, 0.49], [0.2, 0.95], [0.4, 0.8], [0.8, 0.57], [0.9, 0.62], [1.1, 0.73], [2.0, 0.69], [2.4, 0.53], [2.6, 0.39]], "other_bands'_tops_eV": ["0.95", "1.16 (unfinished)", "1.33 (unfinished)", "3.17 (unfinished)"], "moved_with_spin": false, "rise_in_the_cell's_pressure_from_start_to_top_GPa": 0.04}}, {"cell": 3, "solution_energy_eV": {"r²SCAN": 1.63, "PBEsol": 1.37, "RPBE": 1.8}, "barrier_eV": {"r²SCAN": 1.09, "PBEsol": 1.06, "RPBE": 1.05}, "top_over_the_element_eV": {"r²SCAN": 2.71, "PBEsol": 2.43, "RPBE": 2.85}, "end_over_start_eV": {"r²SCAN": 0.91, "PBEsol": 1.01, "RPBE": 0.88}, "log10_of_the_hop's_rate_per_s": {"100 °C": {"r²SCAN": -1.8, "PBEsol": -1.4, "RPBE": -1.2, "spread": 0.6}, "400 °C": {"r²SCAN": 5.0, "PBEsol": 5.2, "RPBE": 5.3, "spread": 0.3}}, "in_r²SCAN": {"start's_distance_from_the_void_Å": 0.3, "at_the_start": {"neighbours": {"B": {"count": 1, "shortest_Å": 2.11, "mean_Å": 2.11}, "N": {"count": 2, "shortest_Å": 2.19, "mean_Å": 2.25}, "Ti": {"count": 7, "shortest_Å": 2.61, "mean_Å": 2.93}}, "charge_e": -0.26, "volume_Å³": 18.5, "moment_μB": 0.0}, "host_atoms_displaced_over_1_Å_at_the_start": {"B": 1, "N": 2}, "rise_in_the_cell's_pressure_on_insertion_GPa": 1.45, "estimated_change_at_a_relaxed_volume_eV": {"solution_energy": -0.05, "barrier": -0.05}, "at_the_top": {"neighbours": {"B": {"count": 1, "shortest_Å": 2.07, "mean_Å": 2.07}, "N": {"count": 2, "shortest_Å": 2.14, "mean_Å": 2.27}, "Ti": {"count": 5, "shortest_Å": 2.56, "mean_Å": 2.74}}, "charge_e": -0.52, "volume_Å³": 19.8, "moment_μB": 0.0}, "moving_most_across_the_top": "Ti, 2.7 Å from the guest", "at_the_end": {"neighbours": {"B": {"count": 1, "shortest_Å": 2.06, "mean_Å": 2.06}, "N": {"count": 1, "shortest_Å": 2.05, "mean_Å": 2.05}, "Ti": {"count": 5, "shortest_Å": 2.59, "mean_Å": 2.81}}, "charge_e": -0.6, "volume_Å³": 21.7, "moment_μB": 0.0}, "jump_Å": 2.15, "neighbours_left_behind": 6, "other_atoms_that_moved_over_1_Å": ["Ti 1.8"], "band": [[0.0, 0.0], [0.3, 0.13], [0.6, 0.51], [1.0, 0.88], [1.3, 1.06], [1.5, 1.16], [1.6, 1.13], [1.8, 1.09], [2.0, 1.06], [2.1, 1.01], [2.1, 0.98]], "other_bands'_tops_eV": ["1.16", "1.16", "2.13 (unfinished)", "3.98 (unfinished)"], "proposed_paths_that_gave_no_band": 1, "moved_with_spin": false, "rise_in_the_cell's_pressure_from_start_to_top_GPa": 0.67}}, {"cell": 3, "solution_energy_eV": {"r²SCAN": 2.16, "PBEsol": 1.92, "RPBE": 2.12}, "barrier_eV": {"r²SCAN": 2.02, "PBEsol": 1.86, "RPBE": 1.82}, "top_over_the_element_eV": {"r²SCAN": 4.19, "PBEsol": 3.78, "RPBE": 3.93}, "end_over_start_eV": {"r²SCAN": 0.38, "PBEsol": 0.34, "RPBE": 0.28}, "log10_of_the_hop's_rate_per_s": {"100 °C": {"r²SCAN": -14.4, "PBEsol": -12.2, "RPBE": -11.6, "spread": 2.8}, "400 °C": {"r²SCAN": -2.0, "PBEsol": -0.8, "RPBE": -0.4, "spread": 1.6}}, "host_settled_in_another_run_by_eV": {"r²SCAN": 0.17}, "in_r²SCAN": {"start's_distance_from_the_void_Å": 0.6, "at_the_start": {"neighbours": {"B": {"count": 1, "shortest_Å": 2.2, "mean_Å": 2.2}, "N": {"count": 1, "shortest_Å": 2.34, "mean_Å": 2.34}, "Ti": {"count": 5, "shortest_Å": 2.66, "mean_Å": 2.85}}, "charge_e": -0.48, "volume_Å³": 20.5, "moment_μB": 0.0}, "host_atoms_displaced_over_1_Å_at_the_start": {"B": 1, "N": 1, "Ti": 2}, "rise_in_the_cell's_pressure_on_insertion_GPa": 2.17, "estimated_change_at_a_relaxed_volume_eV": {"solution_energy": -0.1, "barrier": -0.05}, "at_the_top": {"neighbours": {"B": {"count": 3, "shortest_Å": 2.15, "mean_Å": 2.25}, "N": {"count": 2, "shortest_Å": 2.18, "mean_Å": 2.29}, "Ti": {"count": 5, "shortest_Å": 2.73, "mean_Å": 2.93}}, "charge_e": -0.22, "volume_Å³": 20.1, "moment_μB": 0.0, "cell's_moment_μB": 0.4}, "moving_most_across_the_top": "B, 2.3 Å from the guest", "at_the_end": {"neighbours": {"B": {"count": 2, "shortest_Å": 2.13, "mean_Å": 2.18}, "N": {"count": 1, "shortest_Å": 2.26, "mean_Å": 2.26}, "Ti": {"count": 5, "shortest_Å": 2.68, "mean_Å": 2.83}}, "charge_e": -0.41, "volume_Å³": 19.7, "moment_μB": 0.0, "cell's_moment_μB": 0.8}, "jump_Å": 2.56, "neighbours_left_behind": 5, "other_atoms_that_moved_over_1_Å": ["B 2.7", "B 1.2", "Ti 1.1"], "band": [[0.0, 0.0], [0.1, 0.31], [0.2, 1.12], [0.4, 1.61], [1.1, 1.97], [1.6, 1.92], [2.0, 2.04], [2.3, 1.55], [2.4, 1.52], [2.4, 0.67], [2.6, 0.4]], "other_bands'_tops_eV": ["2.34 (unfinished)", "2.39 (unfinished)", "2.85 (unfinished)", "3.00 (unfinished)", "3.40 (unfinished)", "2.54 (unfinished)"], "moved_with_spin": false, "rise_in_the_cell's_pressure_from_start_to_top_GPa": 0.51}}], "run_times": ["a search for paths on the learned potential PET-MAD-S 1.6 (121 atoms): 3,345 s on 16 vCPUs (Intel Xeon).", "r²SCAN relaxations and elastic bands in our DFT code, for a guest in a void, 16 runs (121 atoms): 18 to 109 s each on one H100.", "searches for saddles and their ends with a learned potential, and not DFT, 7 runs (121 atoms): 73 to 190 s each on one shared H100.", "searches for lower electronic states, and single points in r²SCAN, PBEsol and RPBE, in our DFT code, 7 runs (120 to 121 atoms): 36 to 130 s each on one H100.", "a search for paths on the learned potential PET-MAD-S 1.6, 2 runs (121 atoms): 3,617 to 3,650 s each on 4 vCPUs (AMD EPYC).", "r²SCAN relaxation of an element's crystal in our DFT code (1 atoms): 7 s on 8 vCPUs (AMD EPYC).", "PBEsol relaxation of an element's crystal in our DFT code (1 atoms): 7 s on 8 vCPUs (AMD EPYC).", "RPBE relaxation of an element's crystal in our DFT code (1 atoms): 7 s on 8 vCPUs (AMD EPYC).", "searches for lower electronic states, and single points in r²SCAN, PBEsol and RPBE, in our DFT code, 2 runs (120 atoms): 26 to 29 s each on one H200."]}